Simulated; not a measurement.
{"material": "amorphous Al₀.₆Si₀.₄O₁.₇ on monolayer MoS₂", "family": "amorphous insulators on monolayer channels", "design": {"channel": "MoS2", "host": "Al", "guest": "Si", "share": 0.4, "nitrogen": 0}, "what": "one periodic stack of amorphous Al₀.₆Si₀.₄O₁.₇ and monolayer MoS₂, with two interfaces", "formula": "Al30Mo12H8O89S24Si20", "method": "A stack is periodic, with one perfect trigonal prismatic sheet of 12 formula units between the two faces of a film of the insulator. The film was melted and quenched alone by the learned potential PET-MAD, with every mass set to 25 u, and four hydrogens on each face, which extra anions balance (two H₂O in an oxide). Restraints kept it within 21 Å, the anions apart, and each hydrogen on an anion near its face. That potential, with D3's dispersion, laid the sheet on the film and set the stack's height. Then r²SCAN+rVV10 relaxed its atoms for up to about eight steps at Γ, and r²SCAN at one other k-point lined up the sheet and the film's middle by the potentials at their atoms. The insulator's edges are medians over 6 cells of the glass alone, which PET-MAD quenched and r²SCAN relaxed. They are from PBE0 with 1/ε∞ of exact exchange, in one snapshot of PET-MAD's zero-point and 300 K vibrations. The sheet is cut from the 2H crystal, as r²SCAN+rVV10 relaxes that. Its edges are the free sheet's in HSE06, each moved as spin–orbit coupling moves r²SCAN's. The code is our DFT code, but for the crystal, the spin–orbit shifts and the glass's ε∞, which are VASP's.", "check_against_measurements": {"summary": "This method failed its check, against 20 barriers for holes by photoemission on MoS₂ and WS₂ of one or more layers. A change of insulator was 1.31 eV off (root mean square), where 0.5 was allowed and predicting no change gives 1.28. The values were 1.0 eV off, and the worst, one each of TiO₂ and ZnO, 2.5 eV. Three changes of channel on silica were 0.95 eV off, against 0.57. Six conduction edges by internal photoemission were from 0.4 eV too low to 1.4 eV too high. These figures are from before hydrogen was tethered to the anions in the melt. The channel's gap, which the barrier for electrons subtracts, is unchecked, as are the density, the permittivity and the bonds.", "properties": {}}, "caveats": ["The barriers rest on the dipoles of the film's faces, which the potential and the assumed amount of hydrogen set, and the standard errors leave that out. The potential feels no long-range field, and nothing keeps a film unpolarised. So a stack's barriers are for the film's middle, between faces whose own can differ by 2 eV. An insulator that is grown on a sheet may meet it quite differently, and its screening of the sheet's gap isn't included.", "A stack has a gap if r²SCAN gives it over 0.3 eV at its one k-point. The others are averaged in, and the mean is unsound if they are the majority.", "By our own rule, a cell is partly crystallised if its cations' strongest Bragg peak is over half a perfect crystal's. Glassy ones have 0.15 to 0.4 of it, and some lie between.", "The hybrid's gaps of these glasses can miss those of real films by about 2 eV either way. Silica's is 9.9 eV against a measured 8.9 (Afanas'ev and Stesmans, 2000).", "The quick quench leaves defects in some films, such as molecules of water, or silicon with under four anions."], "against_photoemission": "This very pair wasn't compared. In the check's Al₂O₃ on monolayer MoS₂, the insulator's conduction edge over the channel's valence edge is 0.31 eV above one group's measured value, and the barrier for holes is 0.61 eV below one group's measured value. In the check's Al₂O₃ on multilayer MoS₂, the barrier for holes is within 0.1 eV of the median of 2 series of measurements (whose values span 0.0 eV). In the check's Al₀.₇₁Hf₀.₂₉O₁.₆₅ on multilayer MoS₂, the barrier for holes is 0.25 eV below one group's measured value. This design may miss by another amount.", "this_stack": {"electron_barrier_ev": 2.536, "hole_barrier_ev": 3.514, "r2scan_gap_at_one_k_point_ev": 2.115}, "mean_of_all_stacks": {"electron_barrier_ev": 2.426, "hole_barrier_ev": 3.625, "percent_with_a_gap": 100.0}, "partly_crystallised": false, "strongest_bragg_peak_of_the_cations": 0.202, "closest_pair_across_without_hydrogen": {"atoms": "S–O", "angstrom": 2.87}, "hydrogens_on_no_anion": 0, "oxygens_with_two_or_more_hydrogens": 1, "silicons_with_under_four_anions": 0, "quench_ps": 14.1, "structure_from_learned_potential": {"lattice_angstrom": [[11.0, 0.0, 0.0], [-5.5, 9.526, 0.0], [0.0, 0.0, 25.653]], "sites_fractional": [["Mo", 0.1534, 0.6375, 0.058], ["S", 0.8187, 0.3063, 0.9986], ["S", 0.8212, 0.3048, 0.1192], ["Mo", 0.3195, 0.9715, 0.0582], ["S", 0.9857, 0.6377, 0.9981], ["S", 0.9872, 0.6389, 0.1189], ["Mo", 0.1541, 0.1376, 0.0584], ["S", 0.8194, 0.8039, 0.9982], ["S", 0.8207, 0.805, 0.1192], ["Mo", 0.319, 0.4691, 0.0588], ["S", 0.9867, 0.1365, 0.9979], ["S", 0.9872, 0.1384, 0.1188], ["Mo", 0.486, 0.8035, 0.0589], ["S", 0.1538, 0.4707, 0.9975], ["S", 0.1519, 0.4688, 0.118], ["Mo", 0.486, 0.3043, 0.0588], ["S", 0.1534, 0.9713, 0.9977], ["S", 0.154, 0.9721, 0.1189], ["Mo", 0.6527, 0.6372, 0.059], ["S", 0.3205, 0.3045, 0.9979], ["S", 0.3193, 0.3037, 0.1196], ["Mo", 0.8198, 0.9705, 0.0587], ["S", 0.4847, 0.6353, 0.999], ["S", 0.4852, 0.6367, 0.1197], ["Mo", 0.6532, 0.1382, 0.059], ["S", 0.321, 0.8051, 0.9977], ["S", 0.3199, 0.8059, 0.1187], ["Mo", 0.8193, 0.4712, 0.0592], ["S", 0.4872, 0.1385, 0.9981], ["S", 0.4855, 0.1376, 0.1193], ["Mo", 0.9875, 0.8056, 0.0586], ["S", 0.653, 0.4713, 0.9983], ["S", 0.6524, 0.4709, 0.1198], ["Mo", 0.9861, 0.304, 0.0578], ["S", 0.6522, 0.9705, 0.999], ["S", 0.6535, 0.9713, 0.1195], ["Al", 0.5332, 0.4718, 0.3204], ["Al", 0.197, 0.7022, 0.8113], ["O", 0.7371, 0.1445, 0.2942], ["O", 0.9979, 0.2874, 0.6209], ["O", 0.3947, 0.3093, 0.2887], ["O", 0.7085, 0.0716, 0.4025], ["O", 0.8317, 0.1098, 0.4893], ["Si", 0.1635, 0.0659, 0.6545], ["O", 0.1721, 0.5706, 0.3092], ["O", 0.1687, 0.6213, 0.2152], ["Si", 0.1087, 0.4821, 0.2531], ["O", 0.5695, 0.758, 0.7934], ["O", 0.0558, 0.5478, 0.3924], ["O", 0.9208, 0.6955, 0.5832], ["O", 0.612, 0.1545, 0.4823], ["O", 0.3786, 0.9281, 0.5476], ["O", 0.0467, 0.0976, 0.4461], ["O", 0.0968, 0.5175, 0.7969], ["O", 0.2378, 0.0913, 0.3646], ["Si", 0.506, 0.0619, 0.7837], ["Si", 0.9209, 0.3449, 0.6586], ["O", 0.7022, 0.7555, 0.6219], ["O", 0.5603, 0.8093, 0.4565], ["Al", 0.842, 0.8328, 0.6708], ["Al", 0.6813, 0.8925, 0.4043], ["O", 0.7945, 0.6469, 0.6832], ["O", 0.8419, 0.2391, 0.8041], ["O", 0.925, 0.4813, 0.6329], ["O", 0.2357, 0.4445, 0.5693], ["O", 0.3724, 0.5936, 0.4907], ["O", 0.189, 0.3967, 0.2449], ["O", 0.7802, 0.3906, 0.3269], ["Al", 0.8515, 0.6352, 0.7447], ["O", 0.2374, 0.8139, 0.3513], ["Si", 0.1088, 0.6602, 0.3437], ["Al", 0.2724, 0.6028, 0.6026], ["O", 0.0338, 0.7342, 0.7522], ["O", 0.7942, 0.8873, 0.7246], ["Al", 0.6348, 0.2953, 0.5388], ["O", 0.8005, 0.4639, 0.7695], ["O", 0.3414, 0.0016, 0.7938], ["Al", 0.2091, 0.7869, 0.5289], ["O", 0.5141, 0.7325, 0.6868], ["O", 0.666, 0.9717, 0.6252], ["O", 0.182, 0.6626, 0.4813], ["O", 0.3684, 0.8982, 0.4428], ["O", 0.5021, 0.48, 0.6522], ["O", 0.4456, 0.728, 0.5921], ["O", 0.0804, 0.9757, 0.8057], ["Al", 0.4862, 0.8048, 0.7443], ["Al", 0.6701, 0.5675, 0.629], ["O", 0.4321, 0.5533, 0.3101], ["Si", 0.3966, 0.4191, 0.7978], ["O", 0.0904, 0.2268, 0.5319], ["O", 0.4065, 0.7747, 0.2639], ["O", 0.4824, 0.0921, 0.338], ["O", 0.5619, 0.5795, 0.4308], ["O", 0.6253, 0.4023, 0.4848], ["Al", 0.1927, 0.5252, 0.7355], ["Si", 0.7569, 0.1781, 0.4547], ["O", 0.6883, 0.3079, 0.2288], ["Si", 0.3901, 0.0483, 0.5909], ["Al", 0.2755, 0.3754, 0.2973], ["Si", 0.9652, 0.0885, 0.4984], ["O", 0.9323, 0.5027, 0.5257], ["Si", 0.8904, 0.7599, 0.4204], ["O", 0.1523, 0.6643, 0.5852], ["O", 0.6465, 0.3641, 0.8568], ["O", 0.3987, 0.5091, 0.8468], ["O", 0.4991, 0.0717, 0.6369], ["O", 0.594, 0.7713, 0.9037], ["O", 0.3368, 0.7321, 0.8575], ["O", 0.2458, 0.0093, 0.6176], ["Al", 0.011, 0.4929, 0.4639], ["Si", 0.6628, 0.1191, 0.6271], ["O", 0.1855, 0.3383, 0.3557], ["O", 0.7144, 0.2195, 0.5769], ["Al", 0.4785, 0.6888, 0.8536], ["Al", 0.9673, 0.8318, 0.5358], ["O", 0.5609, 0.4634, 0.7791], ["Al", 0.9251, 0.3986, 0.7772], ["O", 0.3304, 0.6356, 0.3902], ["Al", 0.3521, 0.7291, 0.4495], ["Al", 0.2416, 0.4078, 0.4969], ["Si", 0.8183, 0.5538, 0.3321], ["O", 0.0938, 0.7544, 0.847], ["O", 0.861, 0.7085, 0.4833], ["O", 0.8422, 0.7385, 0.8009], ["O", 0.5075, 0.3547, 0.3744], ["O", 0.5716, 0.8633, 0.3467], ["O", 0.5693, 0.2247, 0.7648], ["Si", 0.5398, 0.6594, 0.4791], ["Si", 0.1251, 0.2847, 0.5921], ["O", 0.9422, 0.3855, 0.2521], ["Si", 0.0227, 0.8125, 0.8063], ["Si", 0.7835, 0.301, 0.2765], ["O", 0.8204, 0.6059, 0.3914], ["Si", 0.5826, 0.803, 0.6281], ["O", 0.5399, 0.9783, 0.7404], ["O", 0.1189, 0.4102, 0.4546], ["O", 0.2526, 0.5369, 0.6667], ["Al", 0.2168, 0.1605, 0.4262], ["O", 0.7677, 0.2183, 0.6737], ["O", 0.2248, 0.1, 0.7115], ["Si", 0.6347, 0.3715, 0.7942], ["O", 0.3299, 0.4699, 0.7475], ["O", 0.313, 0.2551, 0.8049], ["Al", 0.7626, 0.8522, 0.7892], ["O", 0.5905, 0.0609, 0.837], ["O", 0.9165, 0.9559, 0.5353], ["O", 0.0021, 0.9504, 0.6468], ["O", 0.3191, 0.0879, 0.45], ["Al", 0.2416, 0.9356, 0.4006], ["O", 0.1919, 0.2148, 0.6269], ["O", 0.7023, 0.571, 0.3002], ["Al", 0.4044, 0.1932, 0.3379], ["O", 0.7932, 0.1566, 0.9029], ["Si", 0.9718, 0.5795, 0.5816], ["Al", 0.2444, 0.0883, 0.7782], ["O", 0.6189, 0.6459, 0.5286], ["O", 0.3011, 0.7083, 0.7543], ["O", 0.4504, 0.1757, 0.5484], ["O", 0.7965, 0.9862, 0.8324], ["Al", 0.7197, 0.5653, 0.5178], ["O", 0.6864, 0.466, 0.5776], ["O", 0.0558, 0.8405, 0.4119], ["O", 0.8527, 0.3394, 0.4438], ["Al", 0.6115, 0.049, 0.3412], ["Al", 0.5052, 0.4018, 0.4392], ["O", 0.8069, 0.8429, 0.4063], ["Al", 0.1691, 0.4654, 0.3889], ["O", 0.3245, 0.3298, 0.4595], ["O", 0.9788, 0.6491, 0.3102], ["Al", 0.4172, 0.7008, 0.3297], ["O", 0.0046, 0.402, 0.7145], ["Al", 0.4115, 0.5377, 0.6858], ["Al", 0.4259, 0.0459, 0.4872], ["O", 0.1344, 0.8857, 0.52], ["Si", 0.758, 0.107, 0.842], ["H", 0.3202, 0.7309, 0.2415], ["H", 0.4881, 0.8128, 0.2416], ["H", 0.1087, 0.6352, 0.1913], ["H", 0.5879, 0.2575, 0.2323], ["H", 0.6773, 0.8582, 0.8947], ["H", 0.6362, 0.2787, 0.8715], ["H", 0.3442, 0.7891, 0.8872], ["H", 0.8811, 0.1683, 0.915]]}, "structure_after_r2scan": {"lattice_angstrom": [[11.0, 0.0, 0.0], [-5.5, 9.526, 0.0], [0.0, 0.0, 25.653]], "sites_fractional": [["Mo", 0.136, 0.6259, 0.0578], ["S", 0.801, 0.2954, 0.9983], ["S", 0.8033, 0.2926, 0.1195], ["Mo", 0.3029, 0.9605, 0.0576], ["S", 0.968, 0.6258, 0.9977], ["S", 0.9706, 0.6273, 0.1194], ["Mo", 0.1363, 0.1261, 0.0583], ["S", 0.8025, 0.7922, 0.9976], ["S", 0.8025, 0.7931, 0.1194], ["Mo", 0.3018, 0.4583, 0.0586], ["S", 0.9693, 0.1254, 0.9975], ["S", 0.9691, 0.1264, 0.1189], ["Mo", 0.4695, 0.7923, 0.058], ["S", 0.1359, 0.459, 0.9969], ["S", 0.1341, 0.4575, 0.1181], ["Mo", 0.4694, 0.2934, 0.0586], ["S", 0.1354, 0.9595, 0.9971], ["S", 0.1371, 0.9603, 0.1191], ["Mo", 0.6355, 0.6261, 0.0586], ["S", 0.3031, 0.2929, 0.9974], ["S", 0.3021, 0.2922, 0.1195], ["Mo", 0.802, 0.959, 0.0583], ["S", 0.4675, 0.6237, 0.9979], ["S", 0.4683, 0.6258, 0.1196], ["Mo", 0.636, 0.1266, 0.0587], ["S", 0.3032, 0.793, 0.9967], ["S", 0.3036, 0.7945, 0.1179], ["Mo", 0.8021, 0.46, 0.0594], ["S", 0.4706, 0.1278, 0.9973], ["S", 0.4687, 0.126, 0.1193], ["Mo", 0.9697, 0.7937, 0.0586], ["S", 0.6363, 0.4601, 0.9979], ["S", 0.635, 0.4598, 0.1199], ["Mo", 0.9681, 0.2925, 0.0577], ["S", 0.6353, 0.9598, 0.9978], ["S", 0.6355, 0.9588, 0.1194], ["Al", 0.5375, 0.4746, 0.3193], ["Al", 0.2072, 0.6992, 0.8155], ["O", 0.7396, 0.1462, 0.2947], ["O", 0.0026, 0.2914, 0.6217], ["O", 0.3976, 0.3124, 0.2889], ["O", 0.712, 0.0745, 0.4025], ["O", 0.8362, 0.1143, 0.4892], ["Si", 0.1653, 0.0671, 0.6539], ["O", 0.1781, 0.5764, 0.309], ["O", 0.166, 0.6233, 0.2152], ["Si", 0.1117, 0.4859, 0.2532], ["O", 0.5758, 0.7612, 0.794], ["O", 0.0611, 0.5518, 0.3924], ["O", 0.9198, 0.696, 0.5816], ["O", 0.6168, 0.1586, 0.4821], ["O", 0.3832, 0.9317, 0.5477], ["O", 0.0527, 0.1024, 0.4464], ["O", 0.1018, 0.518, 0.7982], ["O", 0.2424, 0.0954, 0.3651], ["Si", 0.5114, 0.0658, 0.782], ["Si", 0.9255, 0.3496, 0.6591], ["O", 0.7044, 0.7573, 0.622], ["O", 0.5659, 0.8133, 0.4568], ["Al", 0.846, 0.8322, 0.67], ["Al", 0.6854, 0.8956, 0.404], ["O", 0.7933, 0.6446, 0.6823], ["O", 0.8466, 0.2437, 0.8044], ["O", 0.9287, 0.4848, 0.6326], ["O", 0.24, 0.449, 0.57], ["O", 0.378, 0.5978, 0.4912], ["O", 0.1935, 0.4023, 0.2446], ["O", 0.7876, 0.3946, 0.3285], ["Al", 0.8502, 0.6379, 0.7445], ["O", 0.2424, 0.8185, 0.3513], ["Si", 0.1139, 0.6645, 0.3436], ["Al", 0.2753, 0.6074, 0.6031], ["O", 0.032, 0.7406, 0.7485], ["O", 0.8017, 0.8853, 0.7248], ["Al", 0.6386, 0.2987, 0.5387], ["O", 0.8056, 0.4683, 0.7699], ["O", 0.3477, 0.007, 0.7923], ["Al", 0.2137, 0.7911, 0.5287], ["O", 0.5182, 0.7351, 0.6875], ["O", 0.6712, 0.9757, 0.626], ["O", 0.187, 0.6666, 0.4814], ["O", 0.3729, 0.9012, 0.4431], ["O", 0.5003, 0.4804, 0.651], ["O", 0.4487, 0.7329, 0.593], ["O", 0.0857, 0.9769, 0.8063], ["Al", 0.4919, 0.8076, 0.7454], ["Al", 0.6688, 0.567, 0.6287], ["O", 0.4365, 0.5571, 0.3101], ["Si", 0.4019, 0.4213, 0.7971], ["O", 0.0941, 0.2322, 0.5319], ["O", 0.4105, 0.7776, 0.2631], ["O", 0.4854, 0.0952, 0.3389], ["O", 0.5677, 0.5843, 0.4312], ["O", 0.632, 0.4076, 0.4848], ["Al", 0.1966, 0.5287, 0.7364], ["Si", 0.7615, 0.1821, 0.4544], ["O", 0.6867, 0.3114, 0.2324], ["Si", 0.3947, 0.0521, 0.5909], ["Al", 0.2796, 0.3797, 0.2968], ["Si", 0.9699, 0.0936, 0.4983], ["O", 0.9364, 0.506, 0.5254], ["Si", 0.8955, 0.7644, 0.4202], ["O", 0.1549, 0.6682, 0.5851], ["O", 0.6469, 0.3641, 0.8559], ["O", 0.4061, 0.5109, 0.8465], ["O", 0.5041, 0.0761, 0.637], ["O", 0.6077, 0.7689, 0.9041], ["O", 0.3462, 0.7314, 0.8613], ["O", 0.2511, 0.0126, 0.6183], ["Al", 0.0161, 0.4967, 0.4637], ["Si", 0.6676, 0.123, 0.627], ["O", 0.1894, 0.3428, 0.3551], ["O", 0.7187, 0.2222, 0.5766], ["Al", 0.4891, 0.6901, 0.8548], ["Al", 0.971, 0.8368, 0.5357], ["O", 0.566, 0.4662, 0.7778], ["Al", 0.9297, 0.4031, 0.7778], ["O", 0.3346, 0.6389, 0.3904], ["Al", 0.3572, 0.7326, 0.4496], ["Al", 0.2471, 0.4122, 0.4971], ["Si", 0.8234, 0.5572, 0.3325], ["O", 0.0993, 0.7539, 0.8443], ["O", 0.8661, 0.7142, 0.4831], ["O", 0.8458, 0.7394, 0.8023], ["O", 0.5128, 0.359, 0.3742], ["O", 0.5739, 0.8659, 0.347], ["O", 0.5763, 0.2287, 0.7628], ["Si", 0.5456, 0.6636, 0.4797], ["Si", 0.1291, 0.2887, 0.5922], ["O", 0.9451, 0.3887, 0.2532], ["Si", 0.0275, 0.8136, 0.8045], ["Si", 0.7869, 0.3037, 0.2778], ["O", 0.825, 0.6099, 0.3916], ["Si", 0.5864, 0.8066, 0.6287], ["O", 0.5451, 0.9807, 0.7392], ["O", 0.1246, 0.4148, 0.4548], ["O", 0.2558, 0.5427, 0.6676], ["Al", 0.2227, 0.1645, 0.4267], ["O", 0.772, 0.2227, 0.6737], ["O", 0.2229, 0.1008, 0.7115], ["Si", 0.6393, 0.3739, 0.7933], ["O", 0.3338, 0.4721, 0.7475], ["O", 0.319, 0.2572, 0.8042], ["Al", 0.769, 0.8543, 0.7896], ["O", 0.5945, 0.0638, 0.8355], ["O", 0.9203, 0.9606, 0.5351], ["O", 0.0045, 0.9503, 0.6446], ["O", 0.3237, 0.0911, 0.4505], ["Al", 0.247, 0.9402, 0.4004], ["O", 0.1945, 0.2163, 0.6263], ["O", 0.7076, 0.5733, 0.3], ["Al", 0.4081, 0.1971, 0.3377], ["O", 0.7932, 0.1553, 0.9027], ["Si", 0.9751, 0.5829, 0.5813], ["Al", 0.2477, 0.0899, 0.7777], ["O", 0.6251, 0.6492, 0.529], ["O", 0.3078, 0.7103, 0.7572], ["O", 0.4543, 0.1787, 0.5482], ["O", 0.8018, 0.9904, 0.8313], ["Al", 0.728, 0.57, 0.5185], ["O", 0.6877, 0.466, 0.5779], ["O", 0.061, 0.8443, 0.412], ["O", 0.8581, 0.3434, 0.4434], ["Al", 0.6141, 0.0515, 0.3417], ["Al", 0.5123, 0.407, 0.439], ["O", 0.8124, 0.848, 0.406], ["Al", 0.1739, 0.4687, 0.3889], ["O", 0.3307, 0.3343, 0.4599], ["O", 0.9837, 0.6539, 0.3106], ["Al", 0.4196, 0.7035, 0.3294], ["O", 0.0086, 0.4077, 0.7149], ["Al", 0.414, 0.5408, 0.6858], ["Al", 0.4312, 0.0493, 0.4871], ["O", 0.1383, 0.8893, 0.5212], ["Si", 0.7617, 0.1097, 0.8415], ["H", 0.3245, 0.7367, 0.241], ["H", 0.4922, 0.8166, 0.2409], ["H", 0.1011, 0.6344, 0.193], ["H", 0.5937, 0.2326, 0.2283], ["H", 0.689, 0.8586, 0.8965], ["H", 0.6345, 0.2785, 0.8711], ["H", 0.351, 0.7825, 0.8927], ["H", 0.8802, 0.166, 0.9158]]}, "definitions": "The barrier for holes is the channel's valence edge less the insulator's, and that for electrons is the insulator's conduction edge less the channel's. By our own rule, the glass's valence edge passes over one filled level for every 20 anions, which in oxides usually puts it 0.2 to 0.7 eV under the highest, and with nitrogen can put it further. Its conduction edge passes over up to as many empty levels that are spread over fewer than ten atoms.", "run_times": ["r²SCAN and HSE06 on the channel in our DFT code, 2 runs (3 to 12 atoms): 8 to 30 s each on 16 vCPUs (AMD EPYC, Intel Xeon).", "melt, quench and vibrations of the glass with PET-MAD, 6 runs (116 atoms): 2,317 to 2,415 s each on 4 vCPUs (AMD EPYC).", "r²SCAN relaxation of the glass in our DFT code, 6 runs (116 atoms): 118 to 211 s each on 16 vCPUs (AMD EPYC, Intel Xeon).", "levels of the glass in our DFT code, once with HSE06 and twice with dielectric-dependent PBE0, 6 runs (116 atoms): 167 to 314 s each on 16 vCPUs (AMD EPYC, Intel Xeon).", "melt and quench of the film with PET-MAD, 16 runs (147 atoms): 955 to 2,383 s each on 4 vCPUs (AMD EPYC, Intel Xeon).", "relaxation of the sheet on the film with PET-MAD and D3, 16 runs (183 atoms): 192 to 834 s each on 4 vCPUs (AMD EPYC, Intel Xeon).", "r²SCAN+rVV10 relaxation of the stack in our DFT code, 16 runs (183 atoms): 45 to 253 s each on 16 vCPUs (AMD EPYC, Intel Xeon)."]}